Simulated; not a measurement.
{"formula": "CaMgSi2O6", "space_group": "C2/c", "property": "electric field gradients and quadrupole couplings", "method": {"name": "r²SCAN", "program": "dft", "known_error": "In our tests on 74 crystals, 83 quadrupole couplings of various elements lay typically 10% from the measured ones, and within 25% four times in five, though small ones can be far off."}, "notes": ["The gradients are for atoms at rest. Vzz is the tensor's principal value of largest size. A coupling is the size of eQVzz/h, for the isotope's tabulated quadrupole moment Q (Stone, IAEA, INDC(NDS)-0833, 2021). A site's number counts its element's sites in the structure's order.", "The remaining notes are on the crystal's structure and ground state.", "A crystal with this formula and space group has been made, but this one began from another, predicted structure, and needn't have the same arrangement of atoms.", "The gap in r²SCAN is typically 20 to 30% too narrow, by our tests."], "caution": "The crystal's structure or ground state is in some doubt; see the notes after the results.", "values": {"sites": {"Ca": {"Vzz_1e21_V_per_m2": 2.96, "asymmetry": 0.26, "isotope": "43Ca", "quadrupole_coupling_size_MHz": 2.92, "highest_NQR_line_MHz": 0.622}, "Mg": {"Vzz_1e21_V_per_m2": -3.72, "asymmetry": 0.16, "Vzz_axis": "towards a neighbouring O", "isotope": "25Mg", "quadrupole_coupling_size_MHz": 17.9, "highest_NQR_line_MHz": 5.34}, "Si": {"Vzz_1e21_V_per_m2": -3.2, "asymmetry": 0.21}, "O1": {"Vzz_1e21_V_per_m2": 4.89, "asymmetry": 0.51, "isotope": "17O", "quadrupole_coupling_size_MHz": 3.03, "highest_NQR_line_MHz": 0.869}, "O2": {"Vzz_1e21_V_per_m2": 4.92, "asymmetry": 0.54, "isotope": "17O", "quadrupole_coupling_size_MHz": 3.04, "highest_NQR_line_MHz": 0.869}, "O3": {"Vzz_1e21_V_per_m2": 9.58, "asymmetry": 0.15, "isotope": "17O", "quadrupole_coupling_size_MHz": 5.93, "highest_NQR_line_MHz": 1.77}}}, "measured": ["Measured: field gradient asymmetry 0.75 (for Mg, by magic-angle-spinning NMR, on a powder).", "Measured: quadrupole coupling 2.1 MHz (for Mg, for ²⁵Mg, by magic-angle-spinning NMR, on a powder)."], "structure": {"cell": {"a": 10.012, "b": 9.7, "c": 5.506, "beta": 110.85}, "sites": [["Ca", "4e", 0, 0.107, 0.25], ["Mg", "4e", 0, 0.7601, 0.25], ["Si", "8f", 0.1996, 0.417, 0.1986], ["O", "8f", 0.1142, 0.2751, 0.1115], ["O", "8f", 0.1272, 0.096, 0.6861], ["O", "8f", 0.1547, 0.4883, 0.4313]], "relaxed_in": "r²SCAN", "starting_structure": "a calculated one from the Open Quantum Materials Database"}, "ground_state": {"method": "r²SCAN", "program": "dft", "energy_above_hull_meV_per_atom": 80, "magnetic_order": "none"}, "notes_on_the_results": {"notes": ["The remaining notes are on the crystal's structure and ground state.", "The crystal's relaxation moved far from the starting structure.", "The crystal lies 80 meV per atom above another structure of this formula, a measured one (COD 1000007) in space group C2/c too but with its atoms arranged differently."]}, "run_times": {"this_property": ["r²SCAN single point with electric field gradients (20 atoms, 168 k-points): 8 s on 16 vCPUs (AMD EPYC)."]}}